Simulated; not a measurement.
{"formula": "Re4Si7", "space_group": "Cm", "property": "relaxed structure and ground state", "method": {"name": "revPBE", "program": "dft", "in_general": "The crystal is relaxed with density functional theory in a plane-wave PAW code, using revPBE, a GGA functional, with spin. DFT starts from a learned potential's guess (PET-MAD or PET-OMat) where that lies near the starting structure, and from the starting structure too where the guess goes far. A few collinear magnetic orders are tried wherever a moment survives, and the relaxation keeps the starting symmetry unless such an order lowers it. All this is at 0 K, for perfectly ordered crystals, without zero-point energy, spin–orbit coupling, a Hubbard U or long-range dispersion forces.", "caveats": ["The semiconductor called ReSi₂ lacks an eighth of that Si. This is Re₄Si₇, with those vacancies ordered."]}, "values": {"volume_Å3_per_atom": 14.03, "density_g_per_cm3": 10.13, "formation_energy_eV_per_atom": -0.388, "band_gap_eV": 0.0, "magnetic_order": "none"}, "structure": {"cell": {"a": 23.34, "b": 3.167, "c": 8.363, "beta": 92.82}, "sites": [["Re", "2a", 0, 0, 0], ["Re", "2a", 0.1161, 0, 0.8597], ["Re", "2a", 0.2456, 0, 0.7407], ["Re", "2a", 0.3711, 0, 0.6075], ["Re", "2a", 0.4969, 0, 0.4785], ["Re", "2a", 0.622, 0, 0.3697], ["Re", "2a", 0.7459, 0, 0.2571], ["Re", "2a", 0.8704, 0, 0.1146], ["Si", "2a", 0.038, 0, 0.2843], ["Si", "2a", 0.0776, 0, 0.5748], ["Si", "2a", 0.1741, 0, 0.1249], ["Si", "2a", 0.2031, 0, 0.4506], ["Si", "2a", 0.3285, 0, 0.3129], ["Si", "2a", 0.3424, 0, 0.8921], ["Si", "2a", 0.4525, 0, 0.1849], ["Si", "2a", 0.5299, 0, 0.7792], ["Si", "2a", 0.5825, 0, 0.0738], ["Si", "2a", 0.6635, 0, 0.6772], ["Si", "2a", 0.7606, 0, 0.9711], ["Si", "2a", 0.7894, 0, 0.5463], ["Si", "2a", 0.9155, 0, 0.4152], ["Si", "2a", 0.9246, 0, 0.7916]], "relaxed_in": "revPBE", "starting_structure": "a calculated one from the Materials Project", "before_relaxation": {"space_group": "Cm", "cell": {"a": 23.299, "b": 3.159, "c": 8.344, "beta": 92.85}, "sites": [["Re", "2a", 0, 0, 0], ["Re", "2a", 0.1162, 0, 0.8603], ["Re", "2a", 0.2461, 0, 0.7404], ["Re", "2a", 0.3714, 0, 0.6063], ["Re", "2a", 0.4967, 0, 0.479], ["Re", "2a", 0.6219, 0, 0.3702], ["Re", "2a", 0.746, 0, 0.2569], ["Re", "2a", 0.8705, 0, 0.114], ["Si", "2a", 0.0378, 0, 0.2848], ["Si", "2a", 0.0777, 0, 0.5751], ["Si", "2a", 0.1742, 0, 0.1253], ["Si", "2a", 0.2032, 0, 0.4507], ["Si", "2a", 0.3285, 0, 0.3119], ["Si", "2a", 0.3433, 0, 0.8905], ["Si", "2a", 0.4525, 0, 0.1844], ["Si", "2a", 0.5306, 0, 0.7798], ["Si", "2a", 0.5824, 0, 0.0745], ["Si", "2a", 0.6639, 0, 0.6784], ["Si", "2a", 0.7619, 0, 0.9712], ["Si", "2a", 0.7896, 0, 0.5455], ["Si", "2a", 0.9153, 0, 0.4139], ["Si", "2a", 0.9261, 0, 0.7871]]}}, "notes_on_the_results": {"notes": ["Relaxed Re₄Si₇: space group Cm, 22 atoms in the primitive cell, 14.03 Å³ per atom, 10.13 g/cm³", "Neighbours: Re1, Re3, Re4 and Re7 have 8 Si at 2.42 to 2.61 Å and 4 Re at 3.00 to 3.23 Å. Re2 and Re5 have 8 Si at 2.49 to 2.62 Å and 4 Re at 3.00 to 3.23 Å. Re6 has 10 Si at 2.53 to 2.90 Å and 4 Re (1 at 3.08, 1 at 3.10 and 2 at 3.17 Å). Re8 has 9 Si at 2.51 to 3.04 Å and 4 Re (2 at 3.17, 1 at 3.19 and 1 at 3.22 Å). Si1, Si4 and Si9 have 5 Re at 2.49 to 2.60 Å and 5 Si at 2.56 to 2.77 Å. Si2 has 5 Re (1 at 2.50, 2 at 2.56 and 2 at 2.59 Å) and 5 Si (1 at 2.56, 2 at 2.62 and 2 at 2.66 Å). Si3 has 5 Re (2 at 2.52, 1 at 2.54 and 2 at 2.90 Å) and 5 Si (2 at 2.68, 1 at 2.77 and 2 at 2.91 Å). Si5, Si7, Si10, Si12 and Si13 have 5 Re at 2.50 to 2.70 Å and 4 Si at 2.65 to 2.71 Å. Si6 has 4 Re (1 at 2.50, 2 at 2.51 and 1 at 2.54 Å) and 4 Si (2 at 2.59 and 2 at 2.66 Å). Si8 has 5 Re (2 at 2.56, 1 at 2.59 and 2 at 2.62 Å) and 5 Si (2 at 2.62, 1 at 2.70 and 2 at 2.93 Å). Si11 has 4 Re (1 at 2.43, 2 at 2.51 and 1 at 2.78 Å) and 4 Si (2 at 2.59 and 2 at 2.91 Å). Si14 has 4 Re (1 at 2.42, 2 at 2.50 and 1 at 3.04 Å) and 4 Si (2 at 2.66 and 2 at 2.93 Å).", "Formation energy: −0.388 eV per atom, from hcp Re (space group P6_3/mmc) and Si (space group Fd-3m).", "Magnetism: no moments. No lower state came from starting with parallel spins.", "Band gap (revPBE): none, as the valence and conduction bands overlap, by at least 0.15 eV. The density of states at the Fermi level, averaged over about 0.1 eV, is 0.05 per eV per atom."]}, "run_times": {"this_calculation": ["The learned potential PET-MAD, first guess at the structure, which DFT may not use (22 atoms): 14 s on 4 vCPUs (AMD EPYC).", "revPBE single point (22 atoms, 40 k-points, spin-polarised): 25 s on 4 vCPUs (AMD EPYC).", "revPBE single point, 4 runs (22 atoms): from 6 s (144 k-points, light settings) to 28 s (400 k-points) on 16 vCPUs, summing to 77 s.", "revPBE relaxation (22 atoms, 144 k-points, 7 steps): 32 s on 16 vCPUs (Intel Xeon).", "revPBE single point with band energies, 3 runs (22 atoms, 225 k-points): from 12 s (bands at 15 k-points) to 45 s (bands at 230 k-points) on 16 vCPUs, summing to 71 s.", "Together these used 51 vCPU-minutes."]}}